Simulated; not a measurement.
{"formula": "Li3Fe2HP4O14", "space_group": "P-1", "property": "Bader charges", "method": {"name": "r²SCAN+U (U = 2.5 eV on Fe), with Bader's analysis of the density", "program": "our DFT code", "known_error": "In our tests on over 100 crystals, our DFT code's and VASP's mean charges of an element differed by 0.01 e in the median, and by about 0.3 e at most, in perchlorates, where our DFT code's match a calculation with all the electrons."}, "notes": ["Sites are numbered by element in the order of the structure's list, and are given only where an element's atoms differ by 0.05 e or more.", "A Bader charge is not an oxidation state: in a salt it's usually smaller, and in an alloy it also counts how the atoms share the space.", "Our own script averages the atoms' charges, and gives any maximum of the density on a bond between two like atoms of a non-metal or metalloid to those atoms.", "The remaining notes are on the crystal's structure and ground state.", "In our tests on oxides, the gap in r²SCAN with a U missed measured ones by 0.5 eV on average, and was about as often too wide as too narrow.", "r²SCAN+U can choose the wrong magnetic order, or give one to a crystal that really has none."], "structure": {"cell": {"a": 4.949, "b": 4.895, "c": 12.68, "alpha": 84.66, "beta": 86.17, "gamma": 63.29}, "sites": [["Li", "1a", 0, 0, 0], ["Li", "2i", 0.2928, 0.1996, 0.428], ["Fe", "2i", -0.0138, 0.0797, 0.7493], ["H", "1c", 0, 0.5, 0], ["P", "2i", 0.3467, 0.4559, 0.6472], ["P", "2i", 0.3685, 0.3984, 0.8734], ["O", "2i", 0.0783, 0.7755, 0.6352], ["O", "2i", 0.2042, 0.2911, 0.9602], ["O", "2i", 0.2915, 0.7831, 0.123], ["O", "2i", 0.2544, 0.7407, 0.8638], ["O", "2i", 0.2789, 0.3074, 0.7626], ["O", "2i", 0.3547, 0.5324, 0.3415], ["O", "2i", 0.3548, 0.2327, 0.5721]], "relaxed_in": "r²SCAN+U (U = 2.5 eV on Fe)", "starting_structure": "a calculated one from the Materials Project"}, "values": {"mean_charges_e": {"Li": 0.91, "Fe": 1.53, "H": 0.67, "P": 3.86, "O": -1.57}, "charges_of_unlike_sites_e": {"O1": -1.56, "O2": -1.51, "O3": -1.55, "O4": -1.56, "O5": -1.6, "O6": -1.57, "O7": -1.6}, "mean_basin_volumes_Å3": {"Li": 3.2, "Fe": 11.2, "H": 1.0, "P": 2.9, "O": 16.1}}, "ground_state": {"method": "r²SCAN+U", "program": "our DFT code", "energy_above_hull_meV_per_atom": 37, "magnetic_order": "antiferromagnetic"}, "run_times": {"this_property": ["Our DFT code, r²SCAN+U single point with Bader charges (48 atoms, 96 k-points, spin-polarised): 3.7 min on 16 vCPUs (Intel Xeon)."]}}